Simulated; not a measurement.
{"formula": "Ti2AlN", "space_group": "P6_3/mmc", "property": "a first look at the mean thermal expansion and, from orthorhombic up, each axis's", "method": {"name": "quasi-harmonic phonons in a learned potential, starting from the crystal as relaxed in r²SCAN", "program": "the learned potential PET-OMAD", "settings": {"potential": "PET-OMAD"}, "run_in": "PET-OMAD", "by_quantity": ["bulk modulus: PET-OMAD, Reuss's bound at 300 K, on a structure that the potential relaxed and DFT didn't", "Grüneisen parameter: PET-OMAD, quasi-harmonic to first order, on a structure that the potential relaxed and DFT didn't, at 300 K", "heat capacity: PET-OMAD, quasi-harmonic to first order, at constant pressure, on a structure that the potential relaxed and DFT didn't, at 300 K", "linear thermal expansion: PET-OMAD, quasi-harmonic to first order, on a structure that the potential relaxed and DFT didn't, at 300 K; a mean over directions", "mean linear thermal expansion: PET-OMAD, quasi-harmonic to first order, on a structure that the potential relaxed and DFT didn't; a mean over directions"], "in_general": "The potential, not DFT, relaxes the crystal, whose phonons are calculated with it pulled and pushed. Grüneisen's relation gives the expansion, at the volume of 0 K. A potential's phonons can change erratically with strain. Which axis expands most is often wrong. The potential gives the forces and stresses. Our own scripts relax the crystal and take its compliance and force constants by finite differences, phonopy interpolates those, and the scripts sum over the modes.", "caveats": ["The phonons are on a dense mesh, with the crystal pulled and pushed a little. The axes are those of its cell in P6_3/mmc, with a = 2.96 and c = 13.53 Å. The values along them are very unsure: the length of our pulls alone can part two equivalent directions by 10 × 10⁻⁶/K, as it did when hcp Zr was treated as orthorhombic.", "In our test PET-OMAD ranked the axes rightly for only 11 of 22 crystals. It leaves out electrons, spins, defects, melting and other changes of phase, and any anharmonicity beyond the modes' shift with strain.", "This first-order formula was chosen here over the full quasi-harmonic one because it matched measured expansions better, and this crystal may have been among those compared."]}, "notes": ["Thermal expansion, quasi-harmonic to first order, in the learned potential PET-OMAD, which learned PBEsol. The potential itself relaxed the crystal, to 12.86 Å³ per atom, and every value here is for that structure, which DFT didn't relax. The phonons are on a dense mesh, with the crystal pulled and pushed a little. The axes are those of its cell in P6_3/mmc, with a = 2.96 and c = 13.53 Å. The values along them are very unsure: the length of our pulls alone can part two equivalent directions by 10 × 10⁻⁶/K, as it did when hcp Zr was treated as orthorhombic. In our test PET-OMAD ranked the axes rightly for only 11 of 22 crystals. It leaves out electrons, spins, defects, melting and other changes of phase, and any anharmonicity beyond the modes' shift with strain."], "structure": {"cell": {"a": 2.976, "c": 13.622}, "sites": [["Ti", "4f", "1/3", "2/3", 0.5856], ["Al", "2c", "1/3", "2/3", 0.25], ["N", "2a", 0, 0, 0]], "relaxed_in": "r²SCAN", "starting_structure": "a calculated one from the Materials Project"}, "values": {"mean_linear_thermal_expansion_at_300_K_by_a_learned_potential_in_10⁻⁶/K": 9.8, "mean_linear_thermal_expansion_from_300_to_1000_K_by_a_learned_potential_in_10⁻⁶/K": 11.2, "mean_Grüneisen_parameter_at_300_K_by_a_learned_potential": 1.59, "thermal_pressure_coefficient_at_300_K_by_a_learned_potential_in_MPa/K": 4.07, "Reuss_bulk_modulus_at_300_K_by_a_learned_potential_in_GPa": "135.5 (and 143.6 at 0 K without vibrations)", "heat_capacity_at_constant_pressure_at_300_K_by_a_learned_potential_in_J/(K·mol_of_atoms)": 20.2, "thermal_expansion_along_a_at_300_K_by_a_learned_potential_in_10⁻⁶/K": 7.9, "thermal_expansion_along_b_at_300_K_by_a_learned_potential_in_10⁻⁶/K": 7.9, "thermal_expansion_along_c_at_300_K_by_a_learned_potential_in_10⁻⁶/K": 13.5}, "notes_on_the_results": {"notes": ["At 300 K the mean linear coefficient is 9.8 × 10⁻⁶/K: 7.9 across c and 13.5 along c. The mean coefficient is 3.9 at 100 K, 8.0 at 200 K, 10.6 at 400 K, 11.1 at 500 K, 11.5 at 700 K and 11.7 at 1000 K, and averages 11.2 from 300 to 1000 K. The modes and the stiffness are kept as at 0 K, so a real crystal's coefficient usually rises further when hot.", "At 300 K the coefficient is the mean Grüneisen parameter, 1.59, times the heat capacity, 2.56 J/(K cm³), over three times the bulk modulus, 138.6 GPa by Reuss's bound, all at the volume that zero-point motion gives at 0 K. The first two multiply to the thermal pressure coefficient, by which the pressure rises at fixed volume: 4.07 MPa/K.", "The lowest third of the modes, at 188 cm⁻¹ on average and with 48% of their kinetic energy on Ti, have a Grüneisen parameter of 1.63, and add 3.9 × 10⁻⁶/K to the mean coefficient. For the middle third (278 cm⁻¹, 73% on Ti) those are 1.71 and 3.8, and for the highest (526 cm⁻¹, 68% on N) 1.36 and 2.1.", "If the cell were held, the thermal pressure would grow by 3.72 across c and 4.80 along c, in MPa/K. The compliances that turn that into strain, at the volume of 0 K, are S₁₁ + S₁₂ = 3.49, S₁₃ = −1.05 and S₃₃ = 4.45 per TPa.", "Zero-point motion changes the static crystal's volume by +0.80%, and warming to 300 K by a further +0.50%. That takes the bulk modulus from the static crystal's 143.6 GPa to 135.5. The heat capacity at 300 K is 19.9 J/(K·mol of atoms) at constant volume, and 20.2 at constant pressure."]}, "run_times": {"this_calculation": ["The learned potential PET-OMAD, relaxation (8 atoms): 7 s on 4 vCPUs (AMD EPYC).", "The learned potential PET-OMAD, relaxation, and quasi-harmonic phonons in supercells (8-atom unit cell): 3.1 min on 4 vCPUs (AMD EPYC).", "Together these used 13 vCPU-minutes."]}}